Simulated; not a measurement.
{"formula": "Zr6Pt7Al16", "space_group": "Fm-3m", "property": "surface energy and work function", "of": {"face": "(1 1 0)", "terminations": ["Zr2Pt3Al8, with 2 Al at 1.47 Å beneath it as cut", "2 Al, with 2 Zr at 0.16 Å beneath it as cut"]}, "method": {"name": "r²SCAN on a slab", "program": "dft", "known_error": "In our r²SCAN tests, work functions were 0.2 eV too low on average and up to 0.7 (37 faces of 16 crystals), and five elements' mean surface energies within 21% of measurement; compounds' are untested."}, "notes": ["The surface stress is rough: in our test on one face of a metal, it went from 0.8 to 1.9 N/m with the mesh and the thickness.", "The cut breaks 16.7 Al–Al (2.76 to 2.97 Å), 13.0 Pt–Al (2.52 to 2.71 Å), 11.1 Zr–Al (2.91 to 3.18 Å), 7.4 Zr–Pt (3.19 Å) and 5.6 Zr–Zr (3.25 Å) bonds per nm², for the two new faces together.", "The slab's two sides differ, so its energy and stress are their means, and any pair of numbers is in the order of the terminations.", "The slab is bare and stoichiometric. A learned potential (PET-OMat) chose its cut and starting positions, from which r²SCAN relaxed it, with its middle held. A reconstruction may have been missed, and no other thickness was tried.", "The values leave out spin–orbit coupling."], "values": {"mean_surface_energy_J_per_m2": 1.81, "work_function_eV": [4.35, 4.19], "mean_tensile_surface_stress_averaged_over_directions_N_per_m": 2.5, "outer_atoms_move_out_from_slab_middle_A": [{"Zr": -0.09, "Pt": -0.2, "Al": {"least": 0.0, "greatest": 0.16}}, {"Al": 0.03}]}, "structure": {"cell": {"a": 12.353}, "sites": [["Zr", "24e", 0.3137, 0, 0], ["Pt", "4a", 0, 0, 0], ["Pt", "24d", 0, 0.25, 0.25], ["Al", "32f", 0.1202, 0.1202, 0.1202], ["Al", "32f", 0.3341, 0.3341, 0.3341]], "relaxed_in": "r²SCAN", "starting_structure": "a calculated one from the Materials Project", "slab": {"atoms": 87, "thickness_A": 13.1, "surface_cell": {"a": 8.74, "b": 12.35, "gamma": 90.0}}}, "ground_state": {"method": "r²SCAN", "program": "dft", "energy_above_hull_meV_per_atom": 0, "magnetic_order": "none"}, "run_times": {"this_property": ["The learned potential PET-OMat, first guess at the structure, which DFT may not use (29 atoms): 10 s on 4 vCPUs (AMD EPYC).", "The learned potential PET-OMat, screening and relaxations of candidate slabs, 4 runs: from 50 s (at most 112 atoms, 1 face) to 2.7 min (at most 200 atoms, 3 faces) on 16 vCPUs, summing to 5.8 min.", "r²SCAN relaxation in a fixed cell, 3 runs (cell with vacuum): from 53 s (58 atoms, 25 k-points, 5 steps) to 2.0 min (87 atoms, 15 k-points, 6 steps) on 16 vCPUs (AMD EPYC), summing to 4.0 min.", "r²SCAN single point, 6 runs: from 46 s (58 atoms, 49 k-points, cell with vacuum) to 1.7 min (87 atoms, 35 k-points, cell with vacuum) on 16 vCPUs (AMD EPYC), summing to 6.3 min.", "Together these used 4.3 vCPU-hours.", "These runs were for 3 cuts of its faces together."]}}